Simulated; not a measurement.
{"formula": "Cu2GeS3", "space_group": "Cc", "property": "surface energy and band edges", "of": {"face": "(0 1 0)", "termination": "CuGeS2, with Cu2S2 at 1.85 Å beneath it as cut"}, "method": {"name": "r²SCAN on a slab, with HSE06 for the band edges that are marked so", "program": "dft", "known_error": "In our tests on ten faces, ionisation energies were on average 0.4 eV off in HSE06 and 0.8 in r²SCAN, and up to 1.1 and 1.7 too low (MgO), and seven faces' affinities 0.3 and 0.4 eV off on average, and up to 0.9 and 1.2; the surface energy is untested."}, "notes": ["The cut breaks 5.1 Cu–S (2.28 Å) and 5.1 Ge–S (2.33 Å) bonds per nm², for the two new faces together.", "The slab is bare and stoichiometric. A learned potential (PET-OMat) chose its cut and starting positions, from which r²SCAN relaxed it, with its middle held. A reconstruction may have been missed.", "The remaining notes are on the crystal's structure and ground state.", "r²SCAN puts Cu's and Ag's filled d levels too high, so such a compound's gap is typically 0.6 to 1.1 eV too narrow, and can close."], "values": {"surface_energy_J_per_m2": 0.48, "ionisation_energy_eV": 5.15, "electron_affinity_eV": 4.71, "ionisation_energy_hse06_eV": 5.7, "electron_affinity_hse06_eV": 4.5, "gap_at_face_eV": 0.43, "tensile_surface_stress_averaged_over_directions_N_per_m": 0.7, "outer_atoms_move_out_from_slab_middle_A": {"Ge": -0.47, "Cu": -0.51, "S": 0.19}}, "structure": {"cell": {"a": 6.423, "b": 11.212, "c": 6.443, "beta": 109.04}, "sites": [["Cu", "4a", 0, 0.0847, 0], ["Cu", "4a", 0.0039, 0.2523, 0.4994], ["Ge", "4a", 0.0199, 0.4125, 0.0187], ["S", "4a", 0.3793, 0.0823, 0.1329], ["S", "4a", 0.3806, 0.2471, 0.626], ["S", "4a", 0.3839, 0.4155, 0.1242]], "relaxed_in": "r²SCAN", "starting_structure": "a calculated one from the Materials Project", "slab": {"atoms": 36, "thickness_A": 16.8, "surface_cell": {"a": 6.42, "b": 6.44, "gamma": 109.0}}}, "ground_state": {"method": "r²SCAN", "program": "dft", "energy_above_hull_meV_per_atom": 9, "magnetic_order": "none"}, "notes_on_the_results": {"notes": ["Another cut of this face gives 0.55 J/m²."]}, "run_times": {"this_property": ["The learned potential PET-OMat, screening and relaxations of candidate slabs, 5 runs (at most 128 atoms): from 33 s (1 face) to 10 min (15 faces) on 16 vCPUs (AMD EPYC), summing to 15 min.", "r²SCAN single point, 24 runs: from 22 s (24 atoms, 25 k-points, cell with vacuum) to 17 min (72 atoms, 48 k-points, cell with vacuum) on 16 vCPUs, summing to 81 min.", "r²SCAN single point, 7 runs: from 34 s (12 atoms, 150 k-points) to 63 s (12 atoms, 175 k-points) on 4 vCPUs (AMD EPYC), summing to 5.2 min.", "r²SCAN single point (120 atoms, 40 k-points, cell with vacuum): 25 min on 32 vCPUs (AMD EPYC).", "r²SCAN relaxation in a fixed cell, 6 runs (cell with vacuum): from 60 s (24 atoms, 16 k-points, 5 steps) to 7.1 min (60 atoms, 12 k-points, 5 steps) on 16 vCPUs (AMD EPYC), summing to 18 min.", "r²SCAN single point with band energies, 3 runs (bands at 20 k-points, cell with vacuum): from 1.9 min (36 atoms, 25 k-points) to 6.7 min (60 atoms, 20 k-points) on 16 vCPUs (AMD EPYC), summing to 11 min.", "r²SCAN single point with band energies, 2 runs (12 atoms, bands at 1 k-point): 12 s (80 k-points) and 30 s (100 k-points) on 4 vCPUs (AMD EPYC).", "HSE06 single point with band energies (12 atoms, 80 k-points, bands at 3 k-points): 2.2 min on 16 vCPUs (AMD EPYC).", "HSE06 single point, 3 runs (9 k-points, cell with vacuum): from 3.0 min (24 atoms) to 13 min (36 atoms) on 16 vCPUs (AMD EPYC), summing to 20 min.", "Together these used 53 vCPU-hours.", "These runs were for 8 cuts of its faces together."]}}